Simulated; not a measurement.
{"formula": "CsCrNpS4", "space_group": "P-1", "property": "band gap", "method": {"name": "HSE06, without phonons or spin–orbit coupling", "program": "dft", "known_error": "We have no test on such magnets, and in our tests on four magnetic dioxides of actinides HSE06 missed the measured gap by 0.3 eV on average."}, "notes": ["The least direct gap is taken within one spin.", "HSE06's band edges were sought on its k-mesh, at points where the ground state's bands lie at or near their edges, and where its own levels pointed to a narrower gap. So a place that symmetry doesn't fix is usually taken from those bands, and is only rough.", "HSE06 can open a false gap in a magnetic chalcogenide, pnictide or intermetallic compound of V, Cr, Fe, Co or Ni that is really a metal, or make a real gap far too wide: in one of our tests three times the measured one.", "Spin–orbit coupling, which is left out, splits a partly filled f shell, and may change this gap markedly.", "Coordinates of k are in the reciprocal axes of the conventional cell.", "The remaining notes are on the crystal's structure and ground state.", "A partly filled 5f shell has several states in r²SCAN, and a calculation can end in one that is up to 0.1 eV per atom above the lowest, with another gap and another ranking of the magnetic orders. An order of the 5f electrons can distort a crystal far more here than it really does: in our tests it strained a cubic one by 3.5%.", "The ground state's moments on neptunium are the spins alone, without the orbital moments that spin–orbit coupling brings. The real moments on neptunium, and their order, may be quite different, or they may vanish.", "r²SCAN puts the filled 5f levels of neptunium too high and the empty ones too low, so the real gap may be much wider than r²SCAN's.", "r²SCAN+rVV10 can choose the wrong magnetic order, or give one to a crystal that really has none."], "caution": "The crystal's structure or ground state is in some doubt; see the notes after the results.", "structure": {"cell": {"a": 6.5, "b": 6.661, "c": 9.401, "alpha": 89.46, "beta": 70.29, "gamma": 84.27}, "sites": [["Cs", "2i", 0.2261, 0.2524, 0.0621], ["Cr", "2i", 0.2823, 0.7548, 0.3299], ["Np", "2i", 0.2753, 0.2832, 0.5437], ["S", "2i", 0.0737, 0.7644, 0.1913], ["S", "2i", 0.0809, 0.7189, 0.5635], ["S", "2i", 0.4704, 0.5089, 0.7118], ["S", "2i", 0.499, 0.0072, 0.6915]], "relaxed_in": "r²SCAN+rVV10", "starting_structure": "a calculated one from the Alexandria database"}, "values": {"band_gap_eV": 1.08, "gap_type": "indirect", "valence_top_at": "zone-boundary point k = (0.5, 0.5, 0.5)", "conduction_bottom_at": "near k = (0.23, 0, −0.06)", "least_direct_gap_eV": 1.19, "least_direct_gap_at": "near k = (0.23, 0, −0.06)", "band_gap_with_spin_orbit_eV": null}, "ground_state": {"method": "r²SCAN+rVV10", "program": "dft", "energy_above_hull_meV_per_atom": 78, "band_gap_eV": 0.34, "band_gap_with_spin_orbit_eV": 0.26, "magnetic_order": "ferromagnetic", "kind_of_order_is_decided_in_this_method": false}, "notes_on_the_results": {"notes": ["Both edges belong to the majority spin.", "HSE06 with spin–orbit coupling isn't set up here for magnets. The change that the coupling makes in r²SCAN+rVV10 would leave a gap of 1.01 eV, but what it does to this partly filled shell there needn't hold in HSE06.", "The remaining notes are on the crystal's structure and ground state.", "The crystal's relaxation began in space group P2_1/m with 14 atoms in the primitive cell, and didn't keep that symmetry.", "The magnetic order is undecided, since an order that lay near or below parallel spins in rougher runs has no final run on this structure."]}, "run_times": {"this_property": ["HSE06 single point with band energies, with its SCF unconverged, 2 runs (14 atoms, 24 k-points, bands at 9 k-points, spin-polarised): 1.9 to 4.5 min each on 16 vCPUs (Intel Xeon).", "PBEsol+U single point, 2 runs (14 atoms, 12 k-points, spin-polarised): 32 s to 3.8 min each on 4 vCPUs (Intel Xeon).", "PBEsol+U search for the lowest filling of the orbitals (14 atoms, 12 k-points, spin-polarised, light settings): 4.7 min on 4 vCPUs (Intel Xeon).", "HSE06 single point with band energies (14 atoms, 24 k-points, bands at 9 k-points, spin-polarised): 21 min on 16 vCPUs (Intel Xeon).", "Together these used 7.9 vCPU-hours."]}}